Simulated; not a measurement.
{"formula": "Sr3Au4Sn7", "space_group": "C2/m", "property": "Bader charges", "method": {"name": "r²SCAN, with Bader's analysis of the density", "program": "our DFT code", "known_error": "In our tests on over 100 crystals, our DFT code's and VASP's mean charges of an element differed by 0.01 e in the median, and by about 0.3 e at most, in perchlorates, where our DFT code's match a calculation with all the electrons."}, "notes": ["Sites are numbered by element in the order of the structure's list, and are given only where an element's atoms differ by 0.05 e or more.", "A Bader charge is not an oxidation state: in a salt it's usually smaller, and in an alloy it also counts how the atoms share the space.", "Our own script averages the atoms' charges, and gives any maximum of the density on a bond between two like atoms of a non-metal or metalloid to those atoms.", "Electrons between the atoms, as in an electride, count as an atom's unless the density has a maximum there.", "The values leave out spin–orbit coupling.", "The remaining notes are on the crystal's structure and ground state.", "r²SCAN puts grey tin, the reference for Sn, about 0.1 eV per atom too far below white tin, the metal (against the real difference in Mehl et al., arXiv:2010.07168). So a metal's formation energy can be about 0.1 eV too high for each Sn atom, as our fit to measured intermetallics also finds, with a wide scatter. That changes its energy above the hull only where elemental Sn is a competing phase."], "structure": {"cell": {"a": 17.75, "b": 4.609, "c": 10.755, "beta": 125.09}, "sites": [["Sr", "2a", 0, 0, 0], ["Sr", "4i", 0.3177, 0, 0.3142], ["Au", "4i", 0.1311, 0, 0.8618], ["Au", "4i", 0.348, 0, 0.7326], ["Sn", "2c", 0, 0, 0.5], ["Sn", "4i", 0.1685, 0, 0.4356], ["Sn", "4i", 0.3181, 0, 0.9556], ["Sn", "4i", 0.503, 0, 0.7264]], "relaxed_in": "r²SCAN", "starting_structure": "a calculated one from the Alexandria database"}, "values": {"mean_charges_e": {"Sr": 1.41, "Au": -1.12, "Sn": 0.04}, "charges_of_unlike_sites_e": {"Sr1": 1.45, "Sr2": 1.38, "Au1": -1.07, "Au2": -1.16, "Sn1": -0.16, "Sn2": -0.02, "Sn3": 0.19, "Sn4": 0.03}, "mean_basin_volumes_Å3": {"Sr": 19.6, "Au": 28.6, "Sn": 26.7}}, "ground_state": {"method": "r²SCAN", "program": "our DFT code", "energy_above_hull_meV_per_atom": 27, "magnetic_order": "none"}, "run_times": {"this_property": ["Our DFT code, r²SCAN single point with Bader charges (14 atoms, 288 k-points): 28 s on 16 vCPUs (AMD EPYC)."]}}